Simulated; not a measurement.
{"formula": "Ra2LuPoO6", "space_group": "Fm-3m", "property": "electric field gradients and quadrupole couplings", "method": {"name": "r²SCAN", "program": "dft", "known_error": "These runs use's own PAW data, which differ from the ground state's."}, "notes": ["The gradients are for atoms at rest. Vzz is the tensor's principal value of largest size. A coupling is the size of eQVzz/h, for the isotope's tabulated quadrupole moment Q (Stone, IAEA, INDC(NDS)-0833, 2021).", "Spin–orbit coupling is left out, which can move the gradients at and beside Lu and Po. In our tests it moved some heavy elements' by next to nothing, and Bi's in Bi₂Se₃ by over half.", "We haven't compared a gradient at Po with measurement, so the known error doesn't cover it.", "The remaining notes are on the crystal's structure and ground state.", "Nearly all the compounds of Po and Ra from which the hull is built are copies of like elements' compounds, so a missing competing phase is likelier than usual."], "caution": "Some of these results are doubtful; see the notes after them.", "structure": {"cell": {"a": 8.694}, "sites": [["Ra", "8c", 0.25, 0.25, 0.25], ["Lu", "4a", 0, 0, 0], ["Po", "4b", 0.5, 0.5, 0.5], ["O", "24e", 0.2518, 0, 0]], "relaxed_in": "r²SCAN", "starting_structure": "a guess, made by putting other elements into another crystal's structure, with its cell estimated from like compounds, by learned potentials and a fit to DFT's volumes"}, "values": {"sites": {"Ra": {"Vzz_1e21_V_per_m2": 0.0}, "Lu": {"Vzz_1e21_V_per_m2": null}, "Po": {"Vzz_1e21_V_per_m2": 0.01}, "O": {"Vzz_1e21_V_per_m2": 7.49, "asymmetry": 0.0, "Vzz_axis": "along ⟨100⟩ (along its bonds to Lu and Po)", "isotope": "17O", "quadrupole_coupling_size_MHz": 4.64, "highest_NQR_line_MHz": 1.39}}}, "ground_state": {"method": "r²SCAN", "program": "dft", "energy_above_hull_meV_per_atom": 0, "magnetic_order": "none", "kind_of_order_is_decided_in_this_method": false}, "notes_on_the_results": {"notes": ["In 10²¹ V/m², Vzz comes out as +0.04 (asymmetry 0.00) at Lu. That isn't given as a value, since it changes much with the k-points.", "Among the atoms of O, Vzz lies along 3 different directions.", "By Löwdin's projections in the DFT code, O's p orbital along the axis of Vzz holds 1.52 electrons, and the two across it 1.74 each on average. These counts move charge from anions to cations, so they compare only between sites with like neighbours, and to about 0.03 electron. In our tests such counts followed large changes of a gradient, but not always those of about 10%.", "At Po, a coarser mesh of k-points may change the gradient by up to a quarter, or by 0.04 × 10²¹ V/m² where it is small.", "At Po the asymmetry comes out as 0.00. Only Vzz is given as a value, and it shows only that the gradient is near zero, since in a metal so small a one may be mostly the k-mesh's noise.", "The remaining notes are on the crystal's structure and ground state.", "The crystal's relaxation began in space group R-3 with 10 atoms in the primitive cell, and ended within 0.03 Å of the higher symmetry of space group Fm-3m."]}, "run_times": {"this_property": ["r²SCAN single point with electric field gradients (10 atoms, 2,646 k-points): 21 s on 16 vCPUs (Intel Xeon).", "r²SCAN single point with electric field gradients on a coarser k-mesh as a check (10 atoms, 11×11×11 k-mesh): 34 s on 4 vCPUs (Intel Xeon).", "r²SCAN single point (10 atoms, 8×8×8 k-mesh): 38 s on 4 vCPUs (Intel Xeon).", "Together these used 10 vCPU-minutes."]}}